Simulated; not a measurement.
{"formula": "TbO2", "space_group": "Fm-3m", "property": "relaxed structure and ground state", "method": {"name": "r²SCAN0", "program": "dft", "in_general": "The crystal is relaxed with density functional theory in a plane-wave PAW code, using r²SCAN0, a hybrid of r²SCAN with a quarter of exact exchange, with spin. DFT starts from a learned potential's guess (PET-MAD or PET-OMat) where that lies near the starting structure, and from the starting structure too where the guess goes far. A few collinear magnetic orders are tried wherever a moment survives, and the relaxation keeps the starting symmetry unless such an order lowers it. All this is at 0 K, for perfectly ordered crystals, without zero-point energy, spin–orbit coupling, a Hubbard U or long-range dispersion forces. Here r²SCAN relaxes each crystal first and searches its magnetic orders. r²SCAN0 then relaxes it again on a coarser k-mesh, and its energy is corrected to the usual mesh by the change that r²SCAN shows between the two. In HSE06, where we tested it, that leaves an error of about 2 meV per atom in an insulator, and up to 20 in a metal. Where both functionals give a crystal no moments and a gap of over 0.15 eV, and r²SCAN shows that the coarser mesh displaces its structure, that is corrected in the same way.", "caveats": ["Its ground states have the 4f electrons of Tb in the valence, without multiplets, so a moment is a spin moment alone."]}, "caution": "Some of these results are doubtful; see the notes after them.", "values": {"volume_Å3_per_atom": 11.7, "density_g_per_cm3": 9.03, "formation_energy_eV_per_atom": -3.245, "band_gap_eV": 3.44, "least_direct_gap_eV": 3.98, "magnetic_order": "ferromagnetic", "net_spin_moment_μB_per_formula_unit": 7.0, "largest_atomic_spin_moment_μB": 6.71}, "structure": {"cell": {"a": 5.198}, "sites": [["Tb", "4a", 0, 0, 0], ["O", "8c", 0.25, 0.25, 0.25]], "relaxed_in": "r²SCAN0", "starting_structure": "a calculated one from the Materials Project", "before_relaxation": {"space_group": "Fm-3m", "cell": {"a": 5.472}, "sites": [["Tb", "4a", 0, 0, 0], ["O", "8c", 0.25, 0.25, 0.25]]}}, "notes_on_the_results": {"notes": ["Relaxed TbO₂: space group Fm-3m, 3 atoms in the primitive cell, 11.70 Å³ per atom, 9.03 g/cm³", "Neighbours: Tb has 8 O at 2.25 Å [TbO₈ cube]. O has 4 Tb at 2.25 Å. The shortest Tb–Tb distance is 3.68 Å.", "Formation energy: −3.245 eV per atom, from hcp Tb (space group P6_3/mmc, ferromagnetic in the lowest state that our search found in r²SCAN0) and O₂ molecules.", "Tb's 4f electrons are in the valence, without spin–orbit coupling or multiplets, so its moment is a spin moment alone.", "Magnetism: ferromagnetic, with a net moment of 7.00 μB per formula unit (μ₀M = 2.323 T). The moments within atomic spheres, whose radii are about 0.4 of each atom's shortest bond and so grow with it, are Tb 6.71, O 0.13 μB. r²SCAN searched the magnetic orders from five collinear starts, and its best with opposed spins was then relaxed in r²SCAN0 too. In r²SCAN0 that lies 0.9 meV per Tb above parallel spins, which is too little to rank them. In r²SCAN itself, the best order with opposed spins lies 7.2 meV per Tb below parallel spins.", "r²SCAN had relaxed the crystal to 12.16 Å³ per atom.", "Band gap (r²SCAN0): 3.44 eV, from the top of the valence bands at X in the majority spin to the bottom of the conduction bands at L in the other. The least direct gap within one spin is 3.98 eV, at a point near k = (0.56, 0.56, 0). On this structure r²SCAN's gap is 0.73 eV, and its least direct gap within one spin is 1.12 eV. Here k is in the reciprocal axes of the conventional cell."], "on_the_method": {"caveats": ["Its ground state has parallel spins. With opposed ones, which lie within 1 meV per Tb, its gap is about 0.5 eV wider."]}}, "run_times": {"this_calculation": ["The learned potential PET-OMat, first guess at the structure, which DFT may not use (3 atoms): 10 s on 4 vCPUs (Intel Xeon).", "r²SCAN single point, 14 runs (spin-polarised): from 3 s (3 atoms, 7×7×7 k-mesh, light settings) to 24 s (6 atoms, 500 k-points) on 4 vCPUs (Intel Xeon), summing to 2.4 min.", "r²SCAN relaxation (3 atoms, 432 k-points, spin-polarised, 8 steps): 23 s on 4 vCPUs (Intel Xeon).", "r²SCAN0 single point, 5 runs (spin-polarised): from 8 s (3 atoms, 6×6×6 k-mesh) to 20 s (6 atoms, 64 k-points) on 16 vCPUs, summing to 67 s.", "PBEsol+U single point, 4 runs (spin-polarised): from 2 s to 3 s (both of those: 3 atoms, 4×4×4 k-mesh) on 4 vCPUs, summing to 11 s.", "PBEsol+U search for the lowest filling of the orbitals, 2 runs (spin-polarised, light settings): 7 s (3 atoms, 4×4×4 k-mesh) and 21 s (6 atoms, 32 k-points) on 4 vCPUs (Intel Xeon).", "r²SCAN0 relaxation, 2 runs (spin-polarised, 5 steps): 27 s (3 atoms, 128 k-points) and 63 s (6 atoms, 64 k-points) on 16 vCPUs (AMD EPYC).", "r²SCAN single point with band energies, 3 runs (3 atoms, 1,024 k-points, spin-polarised): from 8 s (bands at 11 k-points) to 10 s (bands at 133 k-points) on 4 vCPUs (Intel Xeon), summing to 27 s.", "r²SCAN0 single point with band energies (3 atoms, 6×6×6 k-mesh, bands at 5 k-points, spin-polarised): 18 s on 16 vCPUs (Intel Xeon).", "Together these used 63 vCPU-minutes."]}}